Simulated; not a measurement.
{"formula": "Ag2NiGeS4", "space_group": "P1", "property": "electronic permittivity and Born charges", "method": {"name": "HSE06 perturbation theory, with the ions held, on the structure from r²SCAN, in its magnetic order", "program": "dft", "known_error": "In our tests of HSE06 on 15 magnetic insulators, beside four in which it gave no value or didn't finish, the electronic permittivity was typically 6% from the measured one, and no crystal's mean error was much over 10%, except in two compounds of Eu, whose values were 20 and 51% too high."}, "notes": ["The indices and the reflectance, at normal incidence, hold well below the gap and above the vibrations, and the polarisability is by Clausius and Mossotti's relation. A single permittivity is a mean over directions, and the single index and the reflectance follow from the mean electronic permittivity. The principal indices are listed lowest first, and the birefringence is their spread.", "Tensors have x along a and y in the plane of a and b, and a Born tensor is that of the atom at its site's listed position, with a row for each direction of the field. An element's sites are numbered in the structure's order.", "The structure's stability wasn't tested in HSE06.", "The remaining notes are on the crystal's structure and ground state.", "r²SCAN can choose the wrong magnetic order, or give one to a crystal that really has none."], "caution": "Some of these results are doubtful; see the notes after them.", "structure": {"cell": {"a": 5.57, "b": 5.733, "c": 6.434, "alpha": 65.39, "beta": 65.17, "gamma": 89}, "sites": [["Ag", "1a", 0, 0, 0], ["Ag", "1a", 0.2434, 0.7307, 0.5095], ["Ni", "1a", 0.4709, 0.5103, 0.0043], ["Ge", "1a", 0.7534, 0.2592, 0.4972], ["S", "1a", 0.129, 0.1624, 0.2597], ["S", "1a", 0.4332, 0.8983, 0.7351], ["S", "1a", 0.6402, 0.5928, 0.2361], ["S", "1a", 0.8236, 0.3782, 0.7605]], "relaxed_in": "r²SCAN", "starting_structure": "a calculated one from the Alexandria database"}, "values": {"electronic_permittivity": 6.68, "refractive_index": 2.58, "principal_refractive_indices": [2.518, 2.563, 2.669], "birefringence": 0.151, "reflectance_below_the_gap": 0.195, "electronic_polarisability_Å3_per_formula_unit": 26.0, "electronic_permittivity_tensor": [[6.54, 0.03, 0.07], [0.03, 6.84, -0.37], [0.07, -0.37, 6.65]], "born_charges_e": [{"site": "Ag1", "mean": 1.02, "tensor": [[1.05, 0.11, -0.01], [-0.03, 1.07, 0.04], [0.02, -0.05, 0.93]]}, {"site": "Ag2", "mean": 1.06, "tensor": [[1.17, -0.09, -0.11], [0.12, 1.23, -0.04], [0, -0.04, 0.77]]}, {"site": "Ni", "mean": 1.69, "tensor": [[1.49, 0.24, -0.07], [-0.14, 1.64, -0.61], [0.04, -0.59, 1.94]]}, {"site": "Ge", "mean": 3.08, "tensor": [[2.95, -0.12, 0.03], [0.18, 3.0, -0.18], [-0.14, -0.16, 3.3]]}, {"site": "S1", "mean": -1.76, "tensor": [[-1.84, 0.14, 0.63], [0.08, -1.61, 0.11], [0.64, 0.1, -1.83]]}, {"site": "S2", "mean": -1.8, "tensor": [[-1.49, -0.27, 0.2], [-0.2, -2.07, 0.93], [0.09, 0.82, -1.84]]}, {"site": "S3", "mean": -1.68, "tensor": [[-1.81, 0.16, -0.54], [0.21, -1.53, 0.21], [-0.47, 0.28, -1.69]]}, {"site": "S4", "mean": -1.61, "tensor": [[-1.53, -0.17, -0.13], [-0.21, -1.75, -0.44], [-0.19, -0.36, -1.57]]}]}, "ground_state": {"method": "r²SCAN", "program": "dft", "energy_above_hull_meV_per_atom": 16, "magnetic_order": "antiferromagnetic"}, "notes_on_the_results": {"notes": ["Those differ slightly, which adds to the error of any difference between the runs, and can by itself fail a check.", "The field's first k-mesh was too coarse, so HSE06's response is from a finer one.", "Where the gap without exact exchange is narrow or closed, as it is here, HSE06's electronic permittivity can be far off.", "The remaining notes are on the crystal's structure and ground state.", "The crystal's relaxation began in space group I-4 with 8 atoms in the primitive cell, and didn't keep that symmetry.", "Without a U, the gap in r²SCAN of a compound with moments on an open d shell can be several times too narrow."]}, "run_times": {"this_property": ["HSE06 single point (16 atoms, 32 k-points, spin-polarised): 2.8 min on 16 vCPUs (Intel Xeon).", "HSE06 DFPT permittivity and Born charges with their ground state (16 atoms, 32 k-points, spin-polarised): 2.0 h on 32 vCPUs (Intel Xeon).", "PBEsol+U single point, 4 runs (16 atoms, spin-polarised): from 16 s (18 k-points, light settings) to 31 s (32 k-points) on 4 vCPUs, summing to 92 s.", "PBEsol+U single point (16 atoms, 140 k-points, spin-polarised): 49 s on 16 vCPUs (Intel Xeon).", "PBEsol+U search for the lowest filling of the orbitals, 2 runs (16 atoms, 12 k-points, spin-polarised, light settings): 33 to 37 s each on 4 vCPUs.", "PBEsol+U single point with band energies, 3 runs (16 atoms, 140 k-points, spin-polarised): from 19 s (bands at 15 k-points) to 63 s (bands at 44 k-points) on 16 vCPUs, summing to 2.2 min.", "HSE06 DFPT permittivity and Born charges with their ground state (16 atoms, 105 k-points, further k-points of its own for the field's response, spin-polarised): 73 min on 32 vCPUs (Intel Xeon).", "Together these used 104 vCPU-hours."]}}